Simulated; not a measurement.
{"formula": "NiRhAs", "space_group": "P4/nmm", "property": "electron–phonon coupling and superconductivity", "method": {"name": "Harmonic phonons and their coupling to the electrons by linear response in r²SCAN, without spin–orbit coupling, and then the isotropic Eliashberg equations, with an assumed μ* of 0.13, the conventional value (arXiv:cond-mat/9604124), which we take at the phonons' root mean square energy", "program": "dft", "known_error": "In our tests on 39 superconductors it gave 0.3 to 5.5 times the measured transition temperature, and typically 1.3 times, on 20 its λ was typically 1.5 times the value inferred from experiment, and a few metals that hardly superconduct, or don't, got transitions of up to 12 K."}, "notes": ["The mesh of phonons stands for a supercell 12 Å wide. The electrons' smearing of 0.4 eV, with which the phonons were calculated, can hide a weak charge-density wave. For the sums over the Fermi surface, the phonons and their coupling were interpolated onto a much denser mesh.", "A transition temperature of zero means that none was found down to 0.1 K."], "caution": "Some of these results are doubtful; see the notes after them.", "structure": {"origin_choice": 2, "cell": {"a": 3.586, "c": 6.105}, "sites": [["Ni", "2a", 0.75, 0.25, 0], ["Rh", "2c", 0.25, 0.25, 0.3618], ["As", "2c", 0.25, 0.25, 0.7493]], "relaxed_in": "r²SCAN", "starting_structure": "a measured one from the Crystallography Open Database"}, "values": {"electron_phonon_coupling_lambda": 0.12, "lambda_by_the_element_that_moves": {"Ni": 0.03, "Rh": 0.06, "As": 0.03}, "three_lowest_branches_share_of_lambda_percent": 38, "most_strongly_coupled_share_of_the_zone_that_gives_half_of_lambda_percent": 29, "superconducting_temperature_K": 0.0, "superconducting_temperature_at_other_mu_star_K": {"0.10": 0, "0.16": 0}, "superconducting_temperature_anisotropic_K": 0.0, "sommerfeld_coefficient_with_phonon_enhancement_mJ_per_K2_per_mol_of_formula_units": 1.1, "states_of_both_spins_at_fermi_level_per_eV_per_atom": 0.13, "plasma_energy_eV": 3.3, "root_mean_square_fermi_speed_1e6_m_per_s": 0.64, "coupling_weighted_logarithmic_mean_phonon_energy_meV": 15, "coupling_weighted_root_mean_square_phonon_energy_meV": 18, "lambda_times_mean_square_phonon_energy_meV2": 41, "phonon_energy_below_which_half_of_lambda_lies_meV": 14, "highest_phonon_energy_meV": 40}, "ground_state": {"method": "r²SCAN", "program": "dft", "energy_above_hull_meV_per_atom": 0, "magnetic_order": "none"}, "notes_on_the_results": {"notes": ["With an eighth of the points on the mesh for the Fermi surface, λ comes out within 1%. The full mesh's density of states is within 3% of the converged one. The phonons' own mesh wasn't refined. At q = (0, 0, 0.5), q = (0.5, 0, 0), q = (0.5, 0, 0.5) and q = (0.5, 0.5, 0) in the reciprocal axes of the cell that is given, where a distortion would double the primitive cell, the phonons are merely interpolated, so an instability there could be missed."]}, "run_times": {"this_property": ["r²SCAN single point, 2 runs (6 atoms): 6 s (128 k-points) and 18 s (1,152 k-points) on 4 vCPUs (Intel Xeon).", "r²SCAN relaxation (6 atoms, 486 k-points, 2 steps): 11 s on 4 vCPUs (Intel Xeon Platinum 8488C).", "r²SCAN DFPT electron–phonon coupling with its ground state, Boltzmann resistivity and Eliashberg equations (6 atoms, 486 k-points, 18-point q-mesh, 9,216-point fine k- and q-mesh): 25 min on 60 vCPUs (Intel Xeon).", "Together these used 25 vCPU-hours."]}}